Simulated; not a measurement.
{"material": "amorphous SiO₂/largely crystalline HfO₂ with an oxide layer of 75% Al and 25% Ag", "family": "dipole layers between amorphous silica and largely crystalline hafnia", "design": {"dopant": "Al", "codopant": "Ag", "share": 25}, "added_cations_1e14_per_cm2": {"Ag": 1.81, "Al": 5.44}, "method": "Learned potentials made this structure. NEP89 quenched the two films, and PET-MAD relaxed them, and then, with every mass set to 25 u, melted the middle of the stack at 5000 K, held it at 3200 K for 4.5 ps, cooled it to 1400 K in 9 ps and then to 100 K, and relaxed it. r²SCAN at 500 eV (PAW, Γ point, dipole correction) then relaxed it for up to 12 steps, towards 0.12 eV/Å. Atoms tagged 0 stayed where the potentials put them, and those tagged 2 moved as one body. The undoped stacks' and crystalline oxides' values were calculated beforehand in the DFT code, with the same PAW files. A threshold shift is the vacuum step of a blank, which is the same stack with a layer of HfO₂, less this stack's.", "check_against_measurements": "This method missed its check: for six elements, differences between mean shifts were 0.32 V off, where 0.25 was allowed and predicting no change gives 0.44. That supports a large change's direction, and not its size. The other quantities are unchecked. No measured shift was compared for Ag. Measured with Al alone, in other stacks: +40 mV for each 10¹⁴/cm² (Suarez-Segovia et al., IEEE Electron Device Letters), and +0.12 V for 0.56 nm of its oxide (Zheng et al., IEEE Transactions on Electron Devices, 2022).", "limits": "There is no silicon channel, gate metal or fixed charge, and the layer was put at the interface by hand. The potentials have no explicit long-range electrostatics. PET-MAD's energies favour large dipoles more than r²SCAN's do, so it probably exaggerates differences between layers. The slab's free faces can set its gap. The melt's height is fixed by an assumed volume for each oxide, which the added thickness mostly repeats.", "note": "This is one small glass. Its step scatters from glass to glass by 0.6 to 1.2 V, depending on the layer, so only the mean of many is a prediction. A state's shares are as the DFT code divides it among the atoms, and another division would give other shares.", "zero_of_the_shifts": "The blank only adds HfO₂ to HfO₂, which should shift nothing, yet its vacuum step lies 0.26 ± 0.05 V from that of the stack with no layer, for an unknown cause. So the zero of these shifts is unsure by about that much, and those from the blank were mostly more negative than the measured ones.", "threshold_shift_of_all_cells_V": {"mean": -0.353, "standard_error": 0.078, "cells": 125, "mean_from_the_stack_with_no_layer": -0.095}, "r2SCAN": {"vacuum_step_hafnia_less_silica_eV": -1.674, "slab_gap_eV": 3.216, "highest_filled_state_shares": {"O": 0.49, "Si": 0.0, "Hf": 0.03, "Al": 0.01, "Ag": 0.47}, "lowest_empty_state_shares": {"O": 0.37, "Si": 0.01, "Hf": 0.05, "Al": 0.06, "Ag": 0.51}, "threshold_shift_V": 0.723, "largest_force_left_eV_per_angstrom": 0.292, "dopants": {"Ag": {"effective_coordination_number": 2.29, "oxygen_bond_angstrom": 2.27, "share_of_its_oxygens_on_Si": 0.2, "share_of_its_oxygens_on_Hf": 0.6}, "Al": {"effective_coordination_number": 4.32, "oxygen_bond_angstrom": 1.821, "share_of_its_oxygens_on_Si": 0.29, "share_of_its_oxygens_on_Hf": 0.71}}, "Si_O_Si_bridges": 44, "oxygens_on_one_Si": 8, "O_O_bonds": 0}, "structure_from_the_learned_potentials": {"cell_angstrom": [10.5, 10.5, 28.0], "elements": "O O O O Si O O Si O O O Si O O Si O O Si O O O O O O O O O O Si O Si O Si O O Si O Si O O O O Si O Si O O Si O O Si Si Si O O Si O O O O O Si Si O Si Si O Si Si Si O O O O O O O O O O Hf Hf Hf Hf Hf O Hf O O Hf Hf O O O O O O O O Hf O O O Hf Hf O Hf O O Hf Hf O Hf O O Hf O O O O O O Hf O O Hf Hf Hf O O Hf Hf Hf O Hf O O O O O O O O O Al Ag O Al Ag Al Al O O Al O O O O O O O Al", "tags": "010000101011000010001100101101100111011101101010101010001111111000110110212121212221211122121222221122121221111222212111122112112111222211111221111111111111111111", "positions_angstrom": [[1.927, 1.31, 7.48], [6.944, 0.775, 11.214], [3.949, 4.829, 5.709], [0.362, 1.265, 5.36], [1.901, 1.433, 5.848], [4.692, 8.739, 5.225], [5.799, 6.965, 11.599], [2.369, 4.428, 5.839], [1.327, 0.256, 12.154], [0.579, 6.617, 7.283], [9.539, 5.89, 11.807], [4.967, 7.9, 12.598], [9.398, 4.539, 7.06], [5.057, 4.369, 7.91], [8.849, 8.543, 5.905], [2.846, 0.21, 5.333], [1.3, 7.885, 13.692], [0.757, 1.27, 8.597], [10.086, 7.746, 5.184], [2.122, 8.178, 5.704], [8.605, 9.821, 12.587], [8.573, 3.942, 13.271], [7.41, 8.107, 5.272], [7.438, 3.297, 8.286], [5.317, 2.999, 10.116], [5.612, 6.641, 6.519], [4.943, 7.734, 9.188], [1.428, 6.66, 11.181], [5.364, 5.053, 6.479], [0.648, 4.004, 12.537], [4.696, 2.831, 11.625], [6.166, 9.104, 7.343], [8.04, 3.655, 6.808], [3.239, 3.512, 11.875], [0.081, 5.151, 9.401], [8.754, 8.33, 9.098], [9.86, 1.13, 7.792], [0.623, 0.919, 10.876], [4.424, 1.225, 11.748], [1.002, 2.248, 9.901], [2.357, 2.89, 5.286], [8.532, 9.79, 9.759], [6.084, 6.887, 10.003], [6.804, 4.389, 5.998], [2.213, 4.084, 12.988], [1.598, 4.3, 7.295], [5.477, 9.433, 12.342], [5.981, 8.136, 6.036], [9.55, 1.233, 11.165], [1.528, 5.65, 5.084], [5.461, 0.125, 11.21], [9.491, 1.085, 6.205], [6.101, 3.928, 9.058], [8.904, 10.156, 5.753], [3.611, 9.394, 7.531], [0.962, 7.053, 5.766], [7.163, 2.848, 17.697], [10.016, 7.661, 9.827], [7.472, 7.53, 9.584], [0.815, 10.429, 9.564], [6.391, 5.321, 9.798], [8.412, 0.095, 11.16], [2.132, 7.034, 12.571], [8.875, 8.168, 7.479], [4.966, 9.235, 8.422], [0.256, 5.11, 7.798], [3.41, 7.942, 12.212], [9.845, 4.884, 13.077], [3.306, 9.262, 5.932], [10.48, 6.306, 10.553], [5.119, 10.256, 9.656], [8.444, 2.309, 5.985], [2.612, 6.683, 22.853], [2.638, 0.326, 19.202], [2.608, 1.433, 22.856], [2.646, 5.644, 13.244], [6.11, 9.123, 22.912], [2.595, 5.908, 15.922], [4.357, 1.473, 20.902], [4.459, 3.468, 17.568], [9.611, 5.312, 21.382], [4.36, 2.726, 22.486], [0.862, 7.975, 22.484], [0.793, 2.21, 15.245], [7.859, 7.976, 22.484], [2.212, 3.275, 14.398], [0.809, 6.902, 18.69], [8.324, 0.673, 16.945], [7.86, 1.476, 20.901], [0.861, 2.725, 22.485], [0.846, 1.632, 18.811], [2.611, 9.123, 22.916], [7.96, 8.194, 17.059], [0.862, 4.197, 21.096], [0.856, 1.474, 20.9], [2.611, 3.874, 22.914], [9.609, 6.68, 22.854], [7.858, 6.725, 20.899], [5.737, 3.322, 12.726], [2.597, 9.729, 17.195], [6.109, 6.682, 22.854], [9.611, 3.871, 22.907], [2.721, 8.12, 18.528], [2.613, 0.062, 21.387], [9.54, 9.423, 17.179], [6.11, 1.433, 22.856], [6.11, 5.312, 21.383], [9.686, 8.114, 18.876], [0.571, 5.299, 17.238], [7.896, 6.997, 18.734], [4.232, 1.662, 18.775], [7.86, 9.448, 21.096], [6.11, 0.062, 21.386], [9.611, 9.12, 22.907], [6.111, 3.874, 22.911], [7.969, 1.441, 18.848], [4.358, 6.723, 20.897], [6.759, 3.728, 15.421], [0.629, 7.863, 16.719], [0.745, 0.125, 17.394], [6.046, 5.481, 19.165], [4.36, 4.196, 21.097], [4.36, 7.974, 22.484], [9.67, 2.853, 18.756], [1.466, 2.678, 17.064], [7.861, 2.726, 22.485], [0.787, 9.866, 13.855], [6.192, 4.575, 17.192], [4.36, 9.446, 21.097], [2.607, 5.611, 19.119], [2.591, 4.269, 17.602], [4.536, 7.079, 18.842], [9.612, 0.061, 21.384], [0.864, 9.448, 21.097], [2.611, 5.311, 21.384], [7.86, 4.198, 21.095], [2.544, 2.901, 19.176], [1.851, 0.329, 15.152], [8.06, 5.409, 17.371], [6.078, 0.76, 19.242], [4.087, 0.572, 17.122], [9.611, 1.429, 22.857], [0.859, 6.722, 20.899], [3.608, 8.624, 15.916], [9.542, 4.349, 17.703], [6.727, 8.012, 15.413], [4.967, 6.272, 16.893], [7.085, 3.241, 13.752], [5.365, 0.138, 15.332], [7.929, 2.325, 16.098], [3.971, 6.978, 15.555], [7.423, 1.484, 14.496], [9.535, 3.13, 16.116], [0.86, 6.37, 15.67], [9.59, 0.264, 19.27], [9.672, 5.573, 19.26], [10.343, 5.638, 14.443], [6.137, 8.087, 19.001], [9.549, 9.522, 15.071], [10.11, 1.201, 14.007], [5.109, 7.326, 14.133], [8.636, 0.237, 14.091]]}, "structure_after_r2SCAN": {"cell_angstrom": [10.5, 10.5, 28.0], "elements": "O O O O Si O O Si O O O Si O O Si O O Si O O O O O O O O O O Si O Si O Si O O Si O Si O O O O Si O Si O O Si O O Si Si Si O O Si O O O O O Si Si O Si Si O Si Si Si O O O O O O O O O O Hf Hf Hf Hf Hf O Hf O O Hf Hf O O O O O O O O Hf O O O Hf Hf O Hf O O Hf Hf O Hf O O Hf O O O O O O Hf O O Hf Hf Hf O O Hf Hf Hf O Hf O O O O O O O O O Al Ag O Al Ag Al Al O O Al O O O O O O O Al", "tags": "010000101011000010001100101101100111011101101010101010001111111000110110212121212221211122121222221122121221111222212111122112112111222211111221111111111111111111", "positions_angstrom": [[1.927, 1.31, 7.48], [7.021, 0.894, 11.099], [3.949, 4.829, 5.709], [0.362, 1.265, 5.36], [1.901, 1.433, 5.848], [4.692, 8.739, 5.225], [5.765, 6.867, 11.528], [2.369, 4.428, 5.839], [1.471, 0.312, 12.075], [0.579, 6.617, 7.283], [9.614, 6.06, 11.784], [5.082, 7.955, 12.474], [9.398, 4.539, 7.06], [5.057, 4.369, 7.91], [8.849, 8.543, 5.905], [2.846, 0.21, 5.333], [1.501, 7.844, 13.765], [0.757, 1.27, 8.597], [10.086, 7.746, 5.184], [2.122, 8.178, 5.704], [8.65, 9.902, 12.5], [8.677, 4.076, 13.142], [7.41, 8.107, 5.272], [7.438, 3.297, 8.286], [5.401, 3.079, 10.12], [5.612, 6.641, 6.519], [4.937, 7.753, 9.19], [1.486, 6.841, 11.13], [5.364, 5.053, 6.479], [0.735, 4.154, 12.399], [4.753, 2.853, 11.592], [6.166, 9.104, 7.343], [8.04, 3.655, 6.808], [3.275, 3.493, 11.744], [0.121, 5.21, 9.406], [8.766, 8.42, 9.081], [9.86, 1.13, 7.792], [0.691, 0.984, 10.854], [4.523, 1.242, 11.713], [1.049, 2.286, 9.86], [2.357, 2.89, 5.286], [8.623, 9.914, 9.674], [6.124, 6.925, 9.952], [6.804, 4.389, 5.998], [2.289, 4.125, 12.851], [1.598, 4.3, 7.295], [5.668, 9.42, 12.122], [5.981, 8.136, 6.036], [9.629, 1.314, 11.174], [1.528, 5.65, 5.084], [5.566, 0.188, 11.104], [9.491, 1.085, 6.205], [6.144, 3.978, 9.029], [8.904, 10.156, 5.753], [3.611, 9.394, 7.531], [0.962, 7.053, 5.766], [7.431, 3.088, 17.516], [10.032, 7.736, 9.775], [7.452, 7.74, 9.675], [0.828, 10.449, 9.573], [6.543, 5.414, 9.624], [8.477, 0.19, 11.083], [2.27, 7.08, 12.497], [8.875, 8.168, 7.479], [4.966, 9.235, 8.422], [0.256, 5.11, 7.798], [3.5, 8.071, 12.209], [9.955, 5.016, 13.006], [3.306, 9.262, 5.932], [10.541, 6.412, 10.509], [5.158, 10.33, 9.574], [8.444, 2.309, 5.985], [2.892, 6.959, 22.62], [2.852, 0.592, 18.95], [2.888, 1.71, 22.623], [2.813, 5.666, 13.051], [6.39, 9.4, 22.679], [2.848, 6.176, 15.703], [4.637, 1.75, 20.669], [4.737, 3.708, 17.364], [9.891, 5.588, 21.149], [4.64, 3.003, 22.253], [1.141, 8.252, 22.25], [1.025, 2.2, 15.24], [8.139, 8.252, 22.25], [2.313, 3.318, 14.258], [1.102, 7.166, 18.473], [8.538, 0.88, 16.738], [8.139, 1.752, 20.668], [1.14, 3.002, 22.251], [1.13, 1.973, 18.604], [2.891, 9.4, 22.682], [8.25, 8.421, 16.848], [1.142, 4.474, 20.862], [1.136, 1.751, 20.667], [2.891, 4.151, 22.68], [9.889, 6.956, 22.621], [8.137, 7.002, 20.666], [5.756, 3.384, 12.709], [2.82, 9.988, 16.99], [6.388, 6.959, 22.62], [9.89, 4.148, 22.674], [2.953, 8.394, 18.372], [2.893, 0.338, 21.154], [9.806, 9.669, 17.027], [6.39, 1.71, 22.623], [6.39, 5.588, 21.15], [9.968, 8.362, 18.664], [0.84, 5.615, 17.036], [8.164, 7.22, 18.509], [4.49, 1.936, 18.54], [8.14, 9.725, 20.863], [6.39, 0.339, 21.153], [9.891, 9.396, 22.674], [6.391, 4.15, 22.677], [8.237, 1.676, 18.628], [4.638, 7.0, 20.664], [6.976, 3.904, 15.247], [0.971, 8.215, 16.518], [0.948, 0.605, 17.016], [6.352, 5.75, 18.955], [4.64, 4.473, 20.863], [4.64, 8.25, 22.251], [9.93, 3.129, 18.558], [1.72, 3.066, 16.906], [8.141, 3.003, 22.251], [0.996, 9.911, 13.761], [6.467, 4.799, 16.992], [4.64, 9.723, 20.864], [2.9, 5.881, 18.9], [2.892, 4.586, 17.354], [4.799, 7.367, 18.617], [9.892, 0.338, 21.151], [1.144, 9.724, 20.864], [2.891, 5.588, 21.15], [8.14, 4.475, 20.862], [2.84, 3.18, 18.98], [2.181, 0.321, 14.946], [8.339, 5.633, 17.134], [6.341, 1.002, 19.015], [4.272, 0.872, 16.892], [9.89, 1.706, 22.623], [1.139, 6.999, 20.666], [4.053, 8.861, 15.898], [9.838, 4.61, 17.471], [7.087, 8.123, 15.149], [5.207, 6.449, 16.727], [7.204, 3.338, 13.593], [5.814, 0.214, 15.391], [8.173, 2.544, 15.904], [4.254, 7.217, 15.428], [7.652, 1.642, 14.34], [9.797, 3.291, 15.936], [1.124, 6.706, 15.358], [9.889, 0.508, 19.024], [9.93, 5.829, 19.039], [10.488, 5.773, 14.349], [6.414, 8.343, 18.762], [9.749, 9.621, 14.914], [10.359, 1.261, 13.921], [5.331, 7.451, 14.006], [8.839, 0.363, 13.958]]}, "run_times": ["melt and quench of 2 cells with the learned potential PET-MAD, 64 runs (162 atoms): 2,179 to 6,500 s each on 4 vCPUs (AMD EPYC, Intel Xeon).", "r²SCAN relaxation, 127 runs (162 atoms): 92 to 948 s each on 16 vCPUs (AMD EPYC, Intel Xeon).", "HSE06 single point, 4 runs (162 atoms): 328 to 1,134 s each on 16 vCPUs (AMD EPYC, Intel Xeon)."]}